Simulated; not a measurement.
{"formula": "YB6", "space_group": "Pm-3m", "property": "electric field gradients and quadrupole couplings", "method": {"name": "r²SCAN", "program": "dft", "known_error": "In our tests on 74 crystals, 83 quadrupole couplings of various elements lay typically 10% from the measured ones, and within 25% four times in five, though small ones can be far off."}, "notes": ["The gradients are for atoms at rest. Vzz is the tensor's principal value of largest size. A coupling is the size of eQVzz/h, for the isotope's tabulated quadrupole moment Q (Stone, IAEA, INDC(NDS)-0833, 2021)."], "values": {"sites": {"Y": {"Vzz_1e21_V_per_m2": 0.0}, "B": {"Vzz_1e21_V_per_m2": -1.19, "asymmetry": 0.0, "Vzz_axis": "along ⟨100⟩ (towards a neighbouring B)", "isotope": "11B", "quadrupole_coupling_size_MHz": 1.17, "highest_NQR_line_MHz": 0.585}}}, "structure": {"cell": {"a": 4.089}, "sites": [["Y", "1a", 0, 0, 0], ["B", "6f", 0.1989, 0.5, 0.5]], "relaxed_in": "r²SCAN", "starting_structure": "a calculated one from the Materials Project"}, "ground_state": {"method": "r²SCAN", "program": "dft", "energy_above_hull_meV_per_atom": 13, "magnetic_order": "none"}, "notes_on_the_results": {"notes": ["By Löwdin's projections, B's p orbital along the axis of Vzz holds 0.93 electrons, and the two across it 0.80 each on average. These counts move charge from anions to cations, so they compare only between sites with like neighbours, and to about 0.03 electron. So small an imbalance says little about the gradient."]}, "run_times": {"this_property": ["r²SCAN single point with electric field gradients, 2 runs (7 atoms): 3 s (2,916 k-points) and 5 s (5,488 k-points) on 4 vCPUs (AMD EPYC).", "r²SCAN single point (7 atoms, 1,372 k-points): 2 s on 4 vCPUs (AMD EPYC).", "Together these used 40 vCPU-seconds."]}}